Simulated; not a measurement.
{"formula": "ScMg2ZrCu2Au2", "space_group": "P-4m2", "property": "plasma frequency and Fermi velocity", "method": {"name": "r²SCAN", "program": "The DFT code and BoltzTraP2 26.3.1", "known_error": "In our tests on 28 metals, its plasma frequencies missed the measured ones by 13% in the median and were mostly too high, most of all in the magnets Fe and FeSn, at 1.7 and 2.6 times the measured."}, "notes": ["BoltzTraP2 interpolated the bands from 356 irreducible k-points. The sums over the Fermi surface are at 300 K, without spin–orbit coupling. The plasma frequency is Drude's, unscreened. All electrons are taken to have one mean free path λ, which isn't calculated. Correlations that make electrons heavier are left out."], "values": {"plasma_frequency_eV": 4.71, "rms_fermi_velocity_1e5_m_per_s": 4.93, "resistivity_times_mean_free_path_1e-16_ohm_m2": 11.8, "lowest_plasma_frequency_eV": 4.67, "highest_plasma_frequency_eV": 4.8, "resistivity_times_mean_free_path_along_best_axis_1e-16_ohm_m2": 11.6, "resistivity_times_mean_free_path_along_worst_axis_1e-16_ohm_m2": 11.9}, "structure": {"cell": {"a": 4.619, "c": 6.508}, "sites": [["Sc", "1a", 0, 0, 0], ["Mg", "1b", 0.5, 0.5, 0], ["Mg", "1d", 0, 0, 0.5], ["Zr", "1c", 0.5, 0.5, 0.5], ["Cu", "2g", 0, 0.5, 0.2557], ["Au", "2g", 0, 0.5, 0.7487]], "relaxed_in": "r²SCAN", "starting_structure": "a calculated one from the Open Quantum Materials Database"}, "ground_state": {"method": "r²SCAN", "program": "dft", "energy_above_hull_meV_per_atom": 29, "magnetic_order": "none"}, "notes_on_the_results": {"notes": ["The plasma frequency is 4.67 eV in the ab plane and 4.80 along c, with a root mean square of 4.71. On their own k-mesh, these sums have 0.61 states per eV and atom at the Fermi level.", "The resistivity times λ is 11.9 × 10⁻¹⁶ Ω m² in the ab plane and 11.6 along c, with a harmonic mean of 11.8."]}, "run_times": {"this_property": ["r²SCAN single point with band energies, 2 runs (8 atoms, 288 k-points): 27 s (bands at 60 k-points) and 27 s (bands at 144 k-points) on 4 vCPUs (AMD EPYC).", "r²SCAN single point with band energies, 3 runs (8 atoms, 288 k-points): from 13 s (bands at 356 k-points) to 20 s (bands at 320 k-points) on 16 vCPUs (AMD EPYC), summing to 52 s.", "BoltzTraP2, band interpolation and Boltzmann transport, 3 runs (8 atoms, 6 bands): from 7 s (60 irreducible k-points) to 11 s (356 irreducible k-points) on 4 vCPUs (AMD EPYC), summing to 28 s.", "Together these used 19 vCPU-minutes."]}}